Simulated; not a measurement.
{"title": "Diffusion of Pd through NiSi₂, by Si vacancies", "series": ["Guests in NiSi₂, on the Si site", "Pd in silicides, on a non-metal's site"], "method": "Plane-wave PAW DFT in our DFT code, in a neutral periodic cell of the ideal crystal, of fixed size, at 0 K, with no zero-point energy or spin–orbit coupling. The learned potential PET-MAD-S 1.6 proposed starting structures, and gives none of the values. r²SCAN relaxed them with quicker settings: a 2×2×2 k-mesh, a smearing of 0.2 eV, coarser grids, larger cores for a host's late metals, and plane waves that fade out around 390 eV. r²SCAN's energies are single points at those structures, on a 5×5×5 mesh (interpolated from a coarser one) with that cutoff at 510 eV and a search for lower electronic and magnetic states, and are extrapolated from a smearing of 0.1 eV to none. PBEsol, RPBE and optB86b-vdW gave single points on the coarse mesh, with spin only where r²SCAN has moments and with those structures stretched to each one's own lattice, and take r²SCAN's correction for the mesh.", "search": "The potential found 16 forms and tried 57 paths between them. r²SCAN then made 16 relaxations, screened the saddles that could matter by single points, and made 5 climbing-image elastic bands, from bent starts. No saddle's vibrations were calculated. The search allows one vacancy, within 4.9 Å of the guest, and at most one host atom on a wrong site, so it leaves out clusters of vacancies. This is diffusion through the perfect lattice, while in a real film grain boundaries are often much faster.", "definitions": "The migration barrier is the highest saddle of the lowest path found on which the guest can travel without end, over the defect's lowest form. The pair has to travel as a whole, so the vacancy must also get round the guest, or leave it and come back. A binding energy is positive where the two attract. The activation energies are the highest saddle over the lone guest on its site, with and without the cost of making the vacancy, and hold at low temperature while few guests are paired. But where a vacancy costs less than the binding energy, most guests on these sites are paired in equilibrium, so the one with equilibrium vacancies counts from the pair, and equals the migration barrier. Clusters aren't allowed for. A guest that prefers another sort of site has to pay that difference too. A removed host atom goes to a reservoir at either of two limits. Each is where the host meets that pure element (face-centred cubic Ni; diamond-cubic Si) or, if that comes first, where the other element's vacancies cost nothing. Each method has its own limits, which are named as in r²SCAN. These are outer bounds, which ignore antisites, the host's other compounds and any that the guest would form. A relaxation volume is by how much the defect would swell a free crystal, and directions are on the conventional cell's three axes.", "known_errors": "Against measurements, the main method's activation energies with equilibrium vacancies, taken at a pure element's chemical potential or midway between the two and not at these records' narrower limits, were 51% off on average (2.25 eV, and at worst 101% too high, for Mo in MoSi₂) for 10 cases in TiC, ZrC, NbC, NiAl, MoSi₂, TiSi₂, CoSi₂ and TiN, and 9 were too high. That misses our mark for the values. The other functionals erred alike. The cell's size and the search's limits explain a part. The rest, which wasn't tested, is probably that real samples are off stoichiometry, and diffuse by clusters of defects or along boundaries. So diffusion in a real film may be many decades faster. The barrier wasn't checked apart from the other terms. In tests, a final mesh 1.6 times as dense moved 9 barriers by 0.01 eV on average (0.4% of their size, and 0.03 eV at most), and 21 vacancies' formation energies by 0.03 eV on average (1.4% of their size, and 0.13 eV at most). Cells of twice the size moved 14 barriers by 0.09 eV on average (3.0% of their size, and 0.39 eV at most), and 12 vacancies' formation energies by 0.07 eV on average (2.3% of their size, and 0.29 eV at most). VASP in our DFT code's place moved 7 barriers by 0.01 eV on average (0.3% of their size, and 0.02 eV at most), and 4 vacancies' formation energies by 0.01 eV on average (0.3% of their size, and 0.02 eV at most). The search can miss a lower path or form. Of 53 routes that a test searched again, twice as hard and with other potentials, 4 ended with a saddle or a resting form over 0.1 eV lower, and 2 with one that much higher, by up to 23% of the barrier. Binding energies are less sure in proportion. The denser mesh moved 7 of them by 0.03 eV on average (9% of their size, and 0.06 eV at most), and the larger cells moved 10 by 0.04 eV (10%, and 0.14 eV at most).", "doubts": ["Some of these results are doubtful; see the notes after them."], "host": {"name": "NiSi₂", "structure": "fluorite", "space_group": "Fm-3m (225)", "r²SCAN lattice constants, Å": [5.386, 5.386, 5.386], "r²SCAN bulk modulus, GPa": 161, "supercell": "192 sites, at least 15.23 Å from their images", "formation energy, eV per atom": {"r²SCAN": -0.35, "PBEsol": -0.45, "RPBE": -0.31, "optB86b-vdW": -0.33}, "r²SCAN mean Bader charges, e": {"Ni": -0.97, "Si": 0.49}, "r²SCAN chemical potentials, in eV from the pure elements'": {"Ni-rich (where Si vacancies cost nothing)": {"Ni": -0.71, "Si": -0.17}, "Si-rich": {"Ni": -1.05, "Si": 0.0}}}, "values": {"migration barrier, eV": {"r²SCAN": 1.78, "PBEsol": 1.68, "RPBE": 1.32, "optB86b-vdW": 1.5}, "vacancy's formation energy, eV": {"against pure Si": {"r²SCAN": 0.17, "PBEsol": 0.71, "RPBE": 0.59, "optB86b-vdW": 0.56}, "Ni-rich (where Si vacancies cost nothing)": {"r²SCAN": 0.0, "PBEsol": 0.03, "RPBE": 0.12, "optB86b-vdW": 0.07}, "Si-rich": {"r²SCAN": 0.17, "PBEsol": 0.71, "RPBE": 0.59, "optB86b-vdW": 0.56}}, "activation energy with equilibrium vacancies, eV": {"Ni-rich (where Si vacancies cost nothing)": {"r²SCAN": 2.03, "PBEsol": 2.03, "RPBE": 1.73, "optB86b-vdW": 1.89}, "Si-rich": {"r²SCAN": 2.2, "PBEsol": 2.7, "RPBE": 2.2, "optB86b-vdW": 2.38}}, "binding energy of the lowest pair, eV": {"r²SCAN": -0.25, "PBEsol": -0.31, "RPBE": -0.29, "optB86b-vdW": -0.32}, "activation energy at a fixed concentration of vacancies, eV": {"r²SCAN": 2.03, "PBEsol": 1.99, "RPBE": 1.61, "optB86b-vdW": 1.81}, "r²SCAN binding energy of a pair 4.66 Å apart, eV": -0.25, "the path's highest hop that moves the guest": {"in which": "the guest moves 2.86 Å", "its top over the lowest pair, eV": {"r²SCAN": 1.78, "PBEsol": 1.68, "RPBE": 1.32, "optB86b-vdW": 1.5}}, "directions": "That barrier is for travel in all three dimensions.", "agreement": "r²SCAN, PBEsol, RPBE and optB86b-vdW put the migration barrier from 1.32 to 1.78 eV, a spread of 26% of r²SCAN's value."}, "rates": {"about": "Each is log₁₀ of a rate in s⁻¹, as ν exp(−E/kT) with that functional's energy. ν is 2.5 THz, the frequency in a sine-shaped well of the limiting hop's r²SCAN height, length and mass. That leaves out the entropy and the number of equivalent hops, which can add two or more decades, and an error of 0.1 eV is 0.75 decades at 400 °C.", "one pair's passages over the highest saddle": {"100 °C": {"r²SCAN": -11.6, "PBEsol": -10.3, "RPBE": -5.5, "optB86b-vdW": -7.8}, "400 °C": {"r²SCAN": -0.9, "PBEsol": -0.2, "RPBE": 2.5, "optB86b-vdW": 1.2}, "800 °C": {"r²SCAN": 4.0, "PBEsol": 4.5, "RPBE": 6.2, "optB86b-vdW": 5.4}}}, "the lowest form, in r²SCAN": {"form": "The guest is on a site of Si, 0.01 Å from its centre. Empty site: Si (4.7 Å from the guest).", "guest's nearest atoms' distances, Å": {"Ni": [2.55, 2.55, 2.55, 2.55], "Si": [2.57, 2.57, 2.58, 2.59, 2.59, 2.59]}, "guest's Bader charge, e": -0.5, "guest's Bader volume, Å³": 16.7, "guest's moment, μB": 0.0, "relaxation volume, Å³": -10.3, "atoms around the guest (x y z from it, Å)": "Ni 1.48 1.47 -1.46; Ni -1.46 1.48 1.48; Ni 1.48 -1.46 1.48; Ni -1.47 -1.47 -1.47; Si 0.01 0.01 -2.57; Si -2.57 0.01 0.01; Si 0.01 -2.58 0.01; Si 0.02 2.59 0.02; Si 2.59 0.02 0.02; Si 0.02 0.02 2.59"}, "the highest saddle, in r²SCAN": {"on a hop in which": "the guest moves 2.86 Å", "guest's nearest atoms' distances, Å": {"Ni": [2.42, 2.42, 2.72], "Si": [2.45, 2.45, 2.68, 2.68]}, "guest's Bader charge, e": -0.3, "guest's Bader volume, Å³": 17.9, "guest's moment, μB": 0.0, "relaxation volume, Å³": -6.0, "atoms around the guest (x y z from it, Å)": "Ni -0.29 -1.08 2.15; Ni -0.29 2.15 -1.08; Si 1.03 -2.16 0.54; Si 1.03 0.54 -2.16; Si -1.56 -2.11 0.53; Si -1.56 0.54 -2.12; Ni 2.41 -0.89 -0.89; Ni -2.93 -0.87 -0.87; Si 1.06 -2.21 -2.21; Si 1.04 0.46 3.13; Si 1.04 3.13 0.46; Si -1.60 -2.20 -2.20"}, "path": {"about": "Energies here are r²SCAN's with the quicker settings, over form A, which is the lowest with the final ones. These hops can be repeated without end, and each round advances the guest by 1.9 Å along [1 0 -1] on average.", "forms": {"A": {"energy, eV": 0.0, "form": "The guest is on a site of Si, 0.01 Å from its centre. Empty site: Si (4.7 Å from the guest)."}, "B": {"energy, eV": 0.25, "form": "The guest is on a site of Si, 0.02 Å from its centre. Empty site: Si (3.8 Å from the guest)."}, "C": {"energy, eV": 0.67, "form": "The guest is on a site of Si, 0.08 Å from its centre. Empty site: Si (2.8 Å from the guest)."}}, "hops": [{"from": "A", "to": "B", "in which": "an atom of Si moves 2.5 Å", "top, eV": 1.51}, {"from": "B", "to": "C", "in which": "an atom of Si moves 2.53 Å", "top, eV": 1.34}, {"from": "C", "to": "C", "in which": "the guest moves 2.86 Å", "top, eV": 1.81}, {"from": "C", "to": "B", "in which": "an atom of Si moves 2.53 Å", "top, eV": 1.34}, {"from": "B", "to": "A", "in which": "an atom of Si moves 2.5 Å", "top, eV": 1.51}]}, "notes_on_the_results": {"doubts": ["With the quicker settings r²SCAN also found a structure 0.16 eV under the lowest pair, in which the defect has come apart or disordered the host. It isn't counted.", "In r²SCAN the guest and a vacancy on the Si sites still repel by 0.25 eV when 4.66 Å apart. If that comes from the cell's size, that site's solution, binding and activation energies are off by up to as much."]}, "run_times": ["r²SCAN relaxation of the perfect supercell, in our DFT code (192 atoms): 103 s on 16 vCPUs (AMD EPYC).", "r²SCAN single points at the full cutoff, on the fine mesh with a search for lower electronic states, and on the coarse mesh, in our DFT code, 5 runs (191 to 192 atoms): 69 to 71 s each on one H100.", "single points in PBEsol, RPBE, optB86b-vdW, in our DFT code, 4 runs (191 to 192 atoms): 13 to 24 s each on one H100.", "relaxations of a reference crystal or molecule in each functional, in our DFT code, 8 runs (1 to 8 atoms): 6 to 22 s each on 8 vCPUs (AMD EPYC, Intel Xeon).", "a search for forms and paths with the learned potential PET-MAD-S 1.6, which only proposes structures (191 atoms): 1,513 s on 16 vCPUs (AMD EPYC).", "a stretch of the search for the lowest path, which is many r²SCAN relaxations and elastic bands, in our DFT code (191 atoms): 168 s on one H100.", "a search for single sites' forms with the learned potential PET-MAD-S 1.6, which only proposes structures, 2 runs (191 to 192 atoms): 150 to 417 s each on 8 vCPUs (AMD EPYC, Intel Xeon).", "r²SCAN relaxations of one site, in our DFT code, 2 runs (191 to 192 atoms): 251 to 308 s each on 8 vCPUs (AMD EPYC, Intel Xeon Platinum 8488C)."]}